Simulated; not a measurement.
{"formula": "Na4Li5(BO3)3", "space_group": "C2/c", "property": "effective masses", "method": {"name": "r²SCAN without spin–orbit coupling or phonons, as the bare bands' conductivity masses, averaged over each edge's carriers at 300 K", "program": "The DFT code and BoltzTraP2 26.3.1"}, "notes": ["A carrier's mass is the harmonic mean over directions.", "The distance to the next band is the least at one k-point, among the states within 0.1 eV of the edge.", "Coordinates of k are in the reciprocal axes of the conventional cell.", "The remaining notes are on the crystal's structure and ground state.", "The gap in r²SCAN is typically 20 to 30% too narrow, by our tests."], "caution": "Some of these results are doubtful; see the notes after them.", "values": {"electron_mass_mₑ": 0.61, "electron_masses_by_direction_mₑ": {"along b": 0.58, "at 32° from the normal to the bc plane": 0.6, "at 32° from c": 0.66}, "electron_density_of_states_mass_mₑ": 0.6, "effective_density_of_conduction_states_at_300_K_per_cm3": 1.2e+19, "conduction_bottom_at": "Γ", "distance_to_the_next_conduction_band_eV": 1.28, "hole_mass_mₑ": 13, "hole_masses_by_direction_mₑ": {"at 4° from c": 6.9, "along b": 16, "at 4° from the normal to the bc plane": 39}, "hole_density_of_states_mass_mₑ": 14, "effective_density_of_valence_states_at_300_K_per_cm3": 1.2e+21, "valence_top_at": "zone-boundary point k = (0.5, 0.5, 0)", "distance_to_the_next_valence_band_eV": 0.0}, "structure": {"cell": {"a": 12.369, "b": 7.299, "c": 9.73, "beta": 107.62}, "sites": [["Na", "8f", 0.1213, 0.2422, 0.0152], ["Na", "8f", 0.2215, 0.4448, 0.2849], ["Li", "4e", 0, 0.2782, 0.25], ["Li", "8f", 0.0455, 0.0312, 0.6397], ["Li", "8f", 0.0928, 0.3898, 0.5116], ["B", "4e", 0, 0.6049, 0.25], ["B", "8f", 0.1676, 0.0845, 0.4039], ["O", "4e", 0, 0.7929, 0.25], ["O", "8f", 0.0275, 0.4943, 0.6448], ["O", "8f", 0.0879, 0.1205, 0.4763], ["O", "8f", 0.1456, 0.1463, 0.2631], ["O", "8f", 0.2365, 0.4855, 0.0291]], "relaxed_in": "r²SCAN", "starting_structure": "a measured one from the Crystallography Open Database"}, "ground_state": {"method": "r²SCAN", "program": "dft", "energy_above_hull_meV_per_atom": 0, "magnetic_order": "none"}, "notes_on_the_results": {"on_the_method": {"known_error": "We have no test on bands as narrow as its holes', whose masses depend strongly on the functional, and whose real carriers often hop as small polarons, while in our tests the electrons' masses of 12 semiconductors were 8% off HSE06's."}}, "run_times": {"this_property": ["r²SCAN single point with band energies, 5 runs (42 atoms, 24 k-points): from 20 s (bands at 46 k-points) to 96 s (bands at 320 k-points) on 16 vCPUs, summing to 5.2 min.", "BoltzTraP2, band interpolation and Boltzmann transport (42 atoms, 7 bands, 456 irreducible k-points): 5 s on 4 vCPUs (Intel Xeon).", "Together these used 84 vCPU-minutes."]}}